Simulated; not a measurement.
{"formula": "Ru3IrO8", "space_group": "Immm", "property": "phonon-limited electrical resistivity", "method": {"name": "An attempt at harmonic phonons and their coupling to the electrons by linear response in r²SCAN, without spin–orbit coupling, and then at the Boltzmann equation, whose result our own script scales to the converged plasma energy", "program": "dft", "known_error": "In our tests it gave 0.35 to 1.6 times the measured resistivities of 37 compounds, and typically 0.85 times."}, "notes": ["The resistivity is the ordered model's. Scattering by disorder is left out, and can far outweigh the phonons', so the disordered alloy's may be many times higher.", "Spin–orbit coupling is left out, which may matter with Ir.", "The remaining notes are on the crystal's structure and ground state.", "Without a U, r²SCAN can turn an insulating oxide or halide with moments into a metal.", "The magnetic orders were compared without spin–orbit coupling, which is strong on Ru, and can change which is lowest.", "r²SCAN can give a metal moments that are too large, or that the real one lacks, and can choose the wrong order."], "caution": "Some of these results are doubtful; see the notes after them.", "values": {"resistivity_300K_microohm_cm": null}, "structure": {"cell": {"a": 6.259, "b": 6.347, "c": 6.341}, "sites": [["Ru", "2a", 0, 0, 0], ["Ru", "4f", 0.2507, 0.5, 0], ["Ir", "2b", 0, 0.5, 0.5], ["O", "4i", 0, 0, 0.3058], ["O", "4j", 0.5, 0, 0.3061], ["O", "8n", 0.2496, 0.1941, 0]], "relaxed_in": "r²SCAN", "starting_structure": "an ordered model of a disordered alloy, made by putting other elements into a structure from the Materials Project or the Crystallography Open Database and relaxing it with the learned potential PET-OMat"}, "ground_state": {"method": "r²SCAN", "program": "dft", "energy_above_hull_meV_per_atom": 0, "magnetic_order": "ferrimagnetic"}, "notes_on_the_results": {"notes": ["No value is given. The ground state has moments, which a run in PBEsol didn't keep, and this calculation is of the crystal without them.", "The run's numbers follow all the same. They may be far off.", "The DFT code relaxed the crystal again in r²SCAN, where its volume is 0.5% smaller. Linear response gave its harmonic phonons and their coupling to the electrons, on a mesh that stands for a supercell 13 Å wide. The electrons' smearing of 0.4 eV, with which the phonons were calculated, can hide a weak charge-density wave.", "By the Boltzmann equation, phonons give a perfect crystal 13.6 μΩ cm at 300 K, as the inverse of its mean conductivity. It is 16.9 along a, 11.4 along b and 13.6 along c.", "Carriers, in r²SCAN: a plasma energy of 3.28 eV, 0.34 states per eV per atom at the Fermi level, and a root mean square speed of 0.35 × 10⁶ m/s. The plasma energy is a root mean square over directions. It is 3.03 along a, 3.54 along b and 3.24 along c. The density of states is averaged over much less than 0.1 eV, and a mean over that range differs from it.", "Scattering: λ = 0.18, and λ_tr = 0.19 with each collision counted by how much it turns the current. Half of λ_tr comes from phonons under 62.7 meV. The lifetime, by Drude's formula, is 33.4 fs.", "In μΩ cm, the resistivity is 1207 λ_tr over the square of the plasma energy in eV, times 0.68 for how fully 300 K excites the phonons, and times 0.96 for the rest: the current favours the states that scatter least, and the bands change within kT of the Fermi level. With only the temperature and the phonons' excitation changed, as in Ziman's formula, it rises by 0.552% per K at 300 K, and falls to 0.64 μΩ cm at 77 K, where that formula errs high. Half of the resistivity at 77 K comes from phonons under 21.8 meV.", "The mean free path, weighted by the current, is 13.8 nm. A square wire 8 nm wide along b, the best of three directions at right angles, would have 21.2 μΩ cm, if its walls scatter every electron diffusely. That isn't converged, so it isn't among the values.", "By Drude's formula, the resistivity is scaled from the plasma energy on the Fermi surface's mesh to the converged one. The mean free path isn't scaled, and its change with the mesh isn't given. With an eighth of the points on the mesh for the Fermi surface, the resistivity comes out 2% lower, and changes by up to 4% along single directions, and the wire's differs by 52%. The full mesh's density of states is within 3% of the converged one. The phonons' own mesh wasn't refined. The phonons were calculated directly at only some of the wavevectors that would double the primitive cell, so an instability there could be missed. They are only interpolated at q = (0, 0.5, 0.5) and q = (0.5, 0.5, 0) in the reciprocal axes of the cell that is given."]}, "run_times": {"this_property": ["r²SCAN single point, 2 runs (12 atoms): 7 s (72 k-points) and 15 s (9×9×9 k-mesh) on 4 vCPUs (AMD EPYC).", "r²SCAN relaxation (12 atoms, 288 k-points, 5 steps): 9 s on 16 vCPUs (AMD EPYC).", "r²SCAN DFPT electron–phonon coupling with its ground state, Boltzmann resistivity and Eliashberg equations (12 atoms, 432 k-points, 16-point q-mesh, 8,192-point fine k- and q-mesh): 2.5 h on 60 vCPUs (AMD EPYC).", "Together these used 149 vCPU-hours."]}}